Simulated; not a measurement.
{"formula": "CdS", "space_group": "P6_3mc", "property": "relaxed structure and ground state", "method": {"name": "r²SCAN-L", "program": "VASP 6.6.1", "in_general": "The crystal is relaxed with density functional theory in VASP, a plane-wave PAW code, using r²SCAN-L, a meta-GGA functional that takes the density's Laplacian in place of the orbitals' kinetic energy, with spin. DFT starts from a learned potential's guess (PET-MAD or PET-OMat) where that lies near the starting structure, and from the starting structure too where the guess goes far. A few collinear magnetic orders are tried wherever a moment survives, and the relaxation keeps the starting symmetry unless such an order lowers it. All this is at 0 K, for perfectly ordered crystals, without zero-point energy, spin–orbit coupling, a Hubbard U or long-range dispersion forces. VASP gives the energies, forces and stresses, and our own optimiser moves the atoms and the cell, with the stress corrected for the finite cutoff. With moments it converges badly in VASP at these settings. In our tests on 16 small magnets a tenth of its runs failed, and only four crystals had a result after four or more hours on 16 CPUs. Four elements that it doesn't take here converged in it to energies that seem too low by over 0.1 eV per atom, and a compound could do the same.", "caveats": ["In our tests this functional took one or more elements, which it isn't run on, to energies that seem too low by over 0.1 eV per atom. A compound could do the same."]}, "values": {"volume_Å3_per_atom": 25.56, "density_g_per_cm3": 4.69, "formation_energy_eV_per_atom": -0.783, "band_gap_eV": 1.41, "least_direct_gap_eV": 1.41, "magnetic_order": "none"}, "structure": {"cell": {"a": 4.175, "c": 6.774}, "sites": [["Cd", "2b", "1/3", "2/3", 0], ["S", "2b", "1/3", "2/3", 0.3772]], "relaxed_in": "r²SCAN-L", "starting_structure": "a measured one from the Crystallography Open Database", "before_relaxation": {"space_group": "P6_3mc", "cell": {"a": 4.15, "c": 6.737}, "sites": [["Cd", "2b", "1/3", "2/3", 0], ["S", "2b", "1/3", "2/3", 0.375]]}}, "measured": ["Measured at an unlisted temperature: a = 4.150 Å and c = 6.737 Å (Ulrich and Zachariasen, Zeitschrift für Kristallographie, 1925; COD 1011054). Cells that old were often given in kX units, and so may be 0.2% too short. The relaxed volume is 1.8% larger. In the measured cell, the relaxed fractional coordinates put every atom within 0.01 Å of its measured place."], "notes_on_the_results": {"notes": ["Relaxed CdS: space group P6_3mc, 4 atoms in the primitive cell, 25.56 Å³ per atom, 4.69 g/cm³", "Neighbours: Cd has 4 S (3 at 2.55 and 1 at 2.56 Å) [CdS₄ tetrahedron]. S has 4 Cd (3 at 2.55 and 1 at 2.56 Å).", "Formation energy: −0.783 eV per atom, from hcp Cd (space group P6_3/mmc) and orthorhombic S₈ (space group Fddd).", "Magnetism: no moments survive from a start with parallel spins.", "Band gap (r²SCAN-L): 1.41 eV, direct, at Γ."]}, "run_times": {"this_calculation": ["VASP, r²SCAN-L single point, 2 runs (4 atoms): 35 s (75 k-points, spin-polarised, light settings) and 2.1 min (245 k-points) on 4 vCPUs (AMD EPYC).", "The learned potential PET-OMat, finite-difference Hessian to precondition DFT's relaxation (4 atoms): 8 s on 4 vCPUs (Intel Xeon).", "VASP, r²SCAN-L relaxation (4 atoms, 75 k-points, 3 steps): 1.8 min on 4 vCPUs (AMD EPYC).", "VASP, r²SCAN-L single point with band energies (4 atoms, 144 k-points, bands at 67 k-points): 2.8 min on 4 vCPUs (AMD EPYC).", "Together these used 29 vCPU-minutes."]}}